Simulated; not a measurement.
{"film": "amorphous In–Ga–Zn oxide (In:Ga:Zn = 1:1:4)", "defect": "an oxygen vacancy", "method": "Plane-wave PAW DFT in VASP 6.6.1, with the potentials In_d, Ga_d_GW, Zn, O and H, at 450 eV, in a periodic amorphous cell of about 72 metal atoms, made self-consistent at the one k-point (¼, ¼, ¼). Each run begins with a rough one in PBEsol, which in a charged cell gives a BRMIX warning, as it starts from neutral atoms. Every run is a single point at a structure that r²SCAN relaxed in our DFT code, in a cell that a learned potential had quenched. A defect's structure is a minimum from a search about one site. It needn't be the lowest there, nor its charge the stable one. The cell has one defect for about 100 O, and a uniform background cancels any charge. Its O are matched to the perfect film's by the least movement, which also names any vacant site, and a distance from the defect is from the nearest of that site and its H. r²SCAN and LAK are meta-GGAs, and HSE06 is a screened hybrid. A hyperfine coupling, as ESR or ENDOR sees it, is between the cell's one unpaired electron and a nucleus, with the atoms at rest, scalar relativity and no spin–orbit coupling. It has an isotropic (Fermi contact) part and a dipolar one, and its principal values include both. The core's polarisation is included for O, and left out for the metals. The nuclear g-factors are 5.586 for ¹H, −0.758 for ¹⁷O, 1.231 for ¹¹⁵In, 1.344 for ⁶⁹Ga and 0.350 for ⁶⁷Zn, from PySCF's table. An atom's spin is that within its own sphere, so the atoms' spins add up to less than one, and H's small sphere holds only about 37% of a neutral H atom's. The spread is the share of the atoms over which the spin lies, by the participation ratio of their spins' sizes. The pattern's standard deviation is that in field of all the ESR lines together, resolved splittings included, from the couplings of all the cell's In, Ga and H, taken as those isotopes, over all directions, at a g of 2 and in a much greater field. It isn't one line's width, and where one nucleus gives most of it, ESR may see separate lines. In, Ga and Zn count as bonded to O within 2.65, 2.35 and 2.5 Å, and to H within 2.45, 2.2 and 2.25, and H to O within 1.3.", "film's_making": "The film is modelled by 6 cubic, periodic and stoichiometric cells of 156 atoms, with no surface and no hydrogen of their own. A learned potential cooled each from a melt, at 10 K/ps from 1,900 to 700 K, at no pressure. 2 more of this film's cells were dropped for beginning to crystallise. r²SCAN relaxed the cells to zero pressure, though a cube keeps a shear stress of about 1 GPa, and aged them: it put a vacancy (neutral, and +2) or a proton at each O, or a hydride beside each metal atom, relaxed, undid that and relaxed again, and kept any form that was over 0.04 eV lower with no O–O or metal–metal bond. A wider search can still find lower ones. A sputtered or ALD film isn't made so, and its structure may differ.", "known_errors": "Such a form is almost never the stable one, and many sites have none. Of about 2,100, 99% lay over the mean of the two neighbouring charges in HSE06, and a neutral H atom by 1.7 to 3.2 eV. In eight small radicals in r²SCAN, each element's largest principal values were on average within 3% of those of PySCF with all electrons. In another, whose spin lies in a p orbital of O, r²SCAN's isotropic part there was 50% too large, and HSE06's 4%. At a Zn with spin in its d shell, the core's term that is left out can exceed the isotropic coupling. In six defects' cells in r²SCAN, four k-points moved the largest isotropic coupling by at most 3%, though in three the gap closed, so a larger cell, which wasn't tried, might not hold the electron so. LAK's and HSE06's values are at r²SCAN's structure, and would differ at their own. No second code has repeated a film.", "lab_check": "Against the largest principal values at ten nuclei, of interstitial Zn in ZnSe, H in CaF₂, muonium in MgO and the radicals ZnH, GaO and InO, HSE06's median miss was 5%, with eight within 30%, which passes our bars of 15% and three quarters. r²SCAN's was 5%, and LAK's 6%. But the only Ga and In among them, in GaO and InO, were 46 and 68% too small in HSE06, 30 and 44% in r²SCAN, and 10 and 12% in LAK. We found no measured coupling of a vacancy, or in a film.", "series": "Hyperfine couplings: oxygen vacancies in amorphous In–Ga–Zn oxide (In:Ga:Zn = 1:1:4)", "cell": {"name": "cell 5, site 79", "atoms_with_no_defect": "In12 Ga12 Zn48 O84", "side_Å": 12.55, "film's_density_g/cm³": 5.7}, "charge": "+1", "metals_about_the_vacant_site_in_the_perfect_film": "Zn3", "atoms_within_4_Å_of_the_defect_or_described_below,_by_their_numbers_in_this_cell,_xyz_in_Å": "the vacant site: 0.00 0.00 0.00; Zn 42: 0.54 -1.58 -0.90; Zn 31: 1.43 1.30 -0.24; Zn 59: -2.43 0.30 0.10; O 153: 0.54 1.92 1.45; O 114: -0.28 -2.82 0.41; O 135: -0.58 -1.11 -2.58; Zn 58: 0.87 0.49 2.80; Zn 32: -1.22 -2.01 1.90; O 142: 2.36 -2.00 0.34; O 141: -2.52 0.97 -1.62; O 117: -2.80 -1.25 1.03; O 108: 3.26 0.72 0.18; Zn 70: -1.34 2.81 1.26; Ga 18: -1.45 0.47 -3.06; O 144: -0.11 -1.20 3.26; O 124: 1.75 2.60 -1.66; O 138: -2.96 1.64 1.46; Ga 14: 3.38 -0.80 1.24; O 133: 1.64 -2.51 -2.33; O 147: -1.56 3.48 -0.51; Zn 33: 1.38 -3.39 1.36; O 74: 2.72 -0.21 2.85; In 9: 4.50 2.13 0.96; In 3: 3.17 4.28 -1.12", "about_this_form": ["In r²SCAN this form's highest filled level lies over the conduction edge or within 0.6 eV of it, so in a larger cell the band may take its electrons."], "electrons": "one more than O²⁻, OH⁻, H⁻ and H₂ need", "spin's_spread": {"r²SCAN": 0.089, "LAK": 0.081, "HSE06": 0.066}, "atom_with_the_most_spin_in_its_sphere": {"r²SCAN": "Zn 31", "LAK": "Zn 31", "HSE06": "Zn 31"}, "nuclei,_which_are_any_H_and_the_atoms_with_the_most_spin_or_contact_density": [{"nucleus": "⁶⁷Zn of atom 31", "neighbours": "O at 1.95, 1.97 and 2.01 Å; nearest metal Zn at 3.08 Å", "from_the_defect_Å": 1.95, "in_the_perfect_film": "O at 1.90, 1.97, 2.01 and 2.06 Å; nearest metal Zn at 3.04 Å", "moved_from_there_Å": 0.13, "spin_in_s,_p_and_d": {"r²SCAN": "0.060 0.042 0.003", "LAK": "0.062 0.044 0.003", "HSE06": "0.065 0.043 0.004"}, "isotropic_coupling_MHz": {"r²SCAN": 276, "LAK": 274, "HSE06": 287}, "principal_values_MHz": {"r²SCAN": [268, 269, 291], "LAK": [264, 266, 291], "HSE06": [279, 280, 303]}}, {"nucleus": "⁶⁷Zn of atom 42", "neighbours": "O at 1.98, 2.02, 2.08 and 2.24 Å; nearest metal Zn at 2.96 Å", "from_the_defect_Å": 1.9, "in_the_perfect_film": "O at 1.90, 2.00, 2.01, 2.19 and 2.43 Å; nearest metal Zn at 3.02 Å", "moved_from_there_Å": 0.13, "spin_in_s,_p_and_d": {"r²SCAN": "0.036 0.029 0.006", "LAK": "0.036 0.030 0.007", "HSE06": "0.040 0.031 0.006"}, "isotropic_coupling_MHz": {"r²SCAN": 163, "LAK": 158, "HSE06": 176}, "principal_values_MHz": {"r²SCAN": [156, 158, 174], "LAK": [151, 153, 171], "HSE06": [169, 171, 188]}}, {"nucleus": "¹⁷O of atom 135", "neighbours_(and_how_many_O_each_metal_has)": "Ga at 1.86 Å (4 O), Zn at 2.06 Å (5 O), Zn at 2.07 Å (4 O), Zn at 2.08 Å (4 O)", "from_the_defect_Å": 2.87, "in_the_perfect_film": "Ga at 1.85 Å (4 O), Zn at 2.01 Å (5 O), Zn at 2.02 Å (4 O), Zn at 2.19 Å (5 O)", "moved_from_there_Å": 0.19, "spin_in_s,_p_and_d": {"r²SCAN": "0.005 0.032 0.000", "LAK": "0.005 0.038 0.000", "HSE06": "0.005 0.030 0.000"}, "isotropic_coupling_MHz": {"r²SCAN": -44.6, "LAK": -47.3, "HSE06": -47.3}, "principal_values_MHz": {"r²SCAN": [-38.2, -38.3, -57.4], "LAK": [-40.3, -40.6, -61.1], "HSE06": [-41.2, -41.2, -59.6]}}, {"nucleus": "¹⁷O of atom 153", "neighbours_(and_how_many_O_each_metal_has)": "Zn at 1.98 Å (4 O), Zn at 2.00 Å (4 O), Zn at 2.01 Å (3 O), Zn at 2.09 Å (4 O)", "from_the_defect_Å": 2.47, "in_the_perfect_film": "Zn at 1.89 Å (4 O), Zn at 1.99 Å (4 O), Zn at 2.05 Å (4 O), Zn at 2.06 Å (4 O)", "moved_from_there_Å": 0.23, "spin_in_s,_p_and_d": {"r²SCAN": "0.008 0.025 0.000", "LAK": "0.008 0.032 0.000", "HSE06": "0.009 0.023 0.000"}, "isotropic_coupling_MHz": {"r²SCAN": -78.0, "LAK": -76.7, "HSE06": -83.1}, "principal_values_MHz": {"r²SCAN": [-72.9, -73.2, -87.8], "LAK": [-71.3, -71.4, -87.4], "HSE06": [-77.9, -78.3, -93.3]}}, {"nucleus": "¹¹⁵In of atom 9", "neighbours": "O at 2.03, 2.05, 2.08 and 2.10 Å; nearest metal Zn at 3.00 Å", "from_the_defect_Å": 5.07, "in_the_perfect_film": "O at 2.03, 2.05, 2.09 and 2.10 Å; nearest metal Zn at 2.99 Å", "moved_from_there_Å": 0.03, "spin_in_s,_p_and_d": {"r²SCAN": "0.008 0.001 0.000", "LAK": "0.007 0.002 0.000", "HSE06": "0.007 0.002 0.000"}, "isotropic_coupling_MHz": {"r²SCAN": 240, "LAK": 200, "HSE06": 214}, "principal_values_MHz": {"r²SCAN": [238, 238, 244], "LAK": [197, 197, 204], "HSE06": [211, 212, 219]}}, {"nucleus": "¹¹⁵In of atom 3", "neighbours": "O at 2.05, 2.10, 2.15, 2.18 and 2.26 Å; nearest metal Zn at 3.06 Å", "from_the_defect_Å": 5.45, "in_the_perfect_film": "O at 2.05, 2.09, 2.14, 2.18 and 2.26 Å; nearest metal Zn at 3.07 Å", "moved_from_there_Å": 0.03, "spin_in_s,_p_and_d": {"r²SCAN": "0.005 0.002 0.000", "LAK": "0.004 0.002 0.000", "HSE06": "0.005 0.002 0.000"}, "isotropic_coupling_MHz": {"r²SCAN": 167, "LAK": 129, "HSE06": 134}, "principal_values_MHz": {"r²SCAN": [165, 166, 172], "LAK": [127, 127, 133], "HSE06": [132, 132, 138]}}], "ESR_pattern's_standard_deviation_mT": {"whole": {"r²SCAN": 30.9, "LAK": 24.9, "HSE06": 26.4}, "without_the_nucleus_that_adds_most": {"r²SCAN": 18.7, "LAK": 14.2, "HSE06": 14.7}}, "run_times": ["r²SCAN single point with spin, and hyperfine couplings, in VASP (155 atoms): 1,153 s on 16 vCPUs (AMD EPYC).", "LAK single point with spin, and hyperfine couplings, in VASP (155 atoms): 2,339 s on 16 vCPUs (AMD EPYC).", "HSE06 single point with spin, and hyperfine couplings, in VASP (155 atoms): 4,119 s on 32 vCPUs (AMD EPYC)."]}